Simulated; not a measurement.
{"formula": "Y2RuGe2", "space_group": "C2/m", "property": "Mössbauer parameters", "of": {"nucleus": "99Ru"}, "method": {"name": "r²SCAN", "program": "dft", "known_error": "In our tests its isomer shifts missed 11 measured ones by 0.06 mm/s on average, of a range of 1.9."}, "notes": ["The parameters are for atoms at rest. Velocities are for the γ ray of 89.4 keV. The coupling is eQVzz, for the excited level's tabulated quadrupole moment Q of +231 mb (Stone, IAEA, INDC(NDS)-0833, 2021).", "The hyperfine field rests on the calculated magnetic order, leaves out its orbital and dipolar parts, which can be as large, and isn't given as a value. In our tests on two oxides, with parallel spins, it was 0.9 and 2.9 times the measured one.", "The isomer shift is against Ru metal, from the density at the nucleus by a straight line that is fitted to the measured shifts of 11 sites. Four of those are complex ions, which we calculated in salts of our own choice. We haven't compared this nucleus's calculated couplings with measured ones.", "The gradients are those of the magnetic state, whose order, uneven filling of the orbitals or slight distortion can give a site a gradient or an asymmetry that the structure's symmetry forbids.", "Where the asymmetry is near 1, the signs and Vzz's axis say little."], "caution": "The crystal's structure or ground state is in some doubt; see the notes after the results.", "structure": {"cell": {"a": 10.766, "b": 4.279, "c": 10.181, "beta": 118.37}, "sites": [["Y", "4i", 0.0005, 0, 0.1727], ["Y", "4i", 0.1841, 0, 0.6111], ["Ru", "4i", 0.2707, 0, 0.1278], ["Ge", "4i", 0.3532, 0, 0.9353], ["Ge", "4i", 0.4893, 0, 0.6247]], "relaxed_in": "r²SCAN", "starting_structure": "a calculated one from the Materials Project"}, "values": {"sites": {"Ru": {"isomer_shift_mm_per_s": -0.41, "quadrupole_coupling_mm_per_s": 0.41, "Vzz_1e21_V_per_m2": 5.27, "asymmetry": 0.82, "Vzz_axis": "towards a neighbouring Ge", "contact_hyperfine_field_T": null}}}, "ground_state": {"method": "r²SCAN", "program": "dft", "energy_above_hull_meV_per_atom": 1, "magnetic_order": "ferromagnetic", "kind_of_order_is_decided_in_this_method": false}, "notes_on_the_results": {"notes": ["At Ru the calculation gives a contact hyperfine field of −1.5 T, counted as positive along the crystal's net spin moment.", "By Löwdin's projections, Ru's d orbitals hold 7.49 electrons, and dxy + dx²−y² − (dxz + dyz)/2 − dz² is +0.10, with z along the axis of Vzz. These counts move charge from anions to cations, so they compare only between sites with like neighbours, and to about 0.03 electron. A positive imbalance makes Vzz more positive, but uneven p orbitals, which aren't counted, often outweigh it.", "The remaining notes are on the crystal's structure and ground state.", "The magnetic order is undecided, since the lowest states are too close to rank with confidence. DFT often gives a metal weak moments that the real one lacks, so this one's may not be real."]}, "run_times": {"this_property": ["r²SCAN single point with electric field gradients, 2 runs (10 atoms, spin-polarised): 94 s (900 k-points) and 2.9 min (2,160 k-points) on 16 vCPUs (AMD EPYC).", "r²SCAN single point (10 atoms, 480 k-points, spin-polarised): 82 s on 16 vCPUs (AMD EPYC).", "Together these used 94 vCPU-minutes."]}}